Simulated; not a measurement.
{"formula": "(H3O)2SO4·6H2O", "space_group": "Cc", "property": "relaxed structure and formation energy", "method": {"name": "r²SCAN+rVV10", "program": "dft", "known_error": "On molecular and organic crystals with hydrogen in our tests, none with a Hubbard U, it put 14 formation energies 0.1 eV per atom below their measured enthalpies, and made volumes 5% too small, on average. Its competing phases and elements may have used any of our builds. Put on one zero, their energies agreed within 0.13 meV per atom in nine of ten, but about one magnetic run in fifty ended in another state."}, "notes": ["A learned potential took the relaxation's first steps, and DFT finished it. No distortion of lower symmetry was looked for, except any that an order of spins or orbitals brings, so the crystal may be unstable against one.", "The hull is built from a list of measured and predicted phases of these elements, in the same method. Most of those were relaxed by a learned potential and then loosely by DFT, which in a few left the potential's cell as it was.", "The formation energy leaves out zero-point energy, which matters with so much hydrogen.", "The cohesive energy is relative to free atoms, and not to free molecules.", "A label such as H1 counts that element's sites, in the structure's order.", "Our list of phases has no other structure of this formula, so none was compared.", "In a crystal of molecules, the gap in r²SCAN+rVV10 was typically 35 to 45% narrower than by G₀W₀ in our tests."], "values": {"formation_energy_eV_per_atom": -1.122, "energy_above_hull_meV_per_atom": 1, "cohesive_energy_eV_per_atom": 3.68, "band_gap_eV": 5.83, "gap_is_direct": false, "least_direct_gap_eV": 5.88, "density_g_per_cm3": 1.46, "volume_Å3_per_atom": 8.86, "magnetic_order": "none", "dimensions_of_bonding": 0, "is_polar": true, "nearest_neighbours_Å": {"H–O": 0.98, "S–O": 1.48}, "neighbours": {"H1, H2, H4, H5, H6, H7, H8, H9, H10, H11, H12, H13, H14, H15, H16 and H17": "1 O at 0.98 to 1.02 Å, facing 1 O at 1.53 to 1.74 Å (O–H···O 171 to 178°)", "H3 and H18": "2 O (1 at 1.10 and 1 at 1.34 to 1.35 Å) (180° apart)", "S": "4 O (2 at 1.48 and 2 at 1.49 Å)", "O1 and O10": "3 H at 1.01 to 1.10 Å", "O2, O5, O6 and O12": "2 H at 0.98 to 0.99 Å (106° apart)", "O3, O7, O8 and O9": "1 S at 1.48 to 1.49 Å", "O4 and O11": "3 H (2 at 0.98 to 0.99 and 1 at 1.34 to 1.35 Å)"}, "lowest_mixture_of_other_formulas": [{"formula": "(H3O)4(SO4)2·9H2O", "space_group": "Cm", "share_of_atoms": 0.855, "formation_energy_eV_per_atom": -1.133, "structure_is_from": "the Materials Project"}, {"formula": "H2O", "space_group": "R-3", "share_of_atoms": 0.145, "formation_energy_eV_per_atom": -1.067, "structure_is_from": "the Materials Project"}], "energy_above_that_mixture_meV_per_atom": 1}, "measured": ["Measured: volume 9.64 Å³/atom (diffraction)."], "structure": {"cell": {"a": 10.336, "b": 10.328, "c": 11.463, "beta": 116.11}, "sites": [["H", "4a", 0, 0.009, 0], ["H", "4a", 0.0035, 0.2943, 0.2564], ["H", "4a", 0.0156, 0.3823, 0.8191], ["H", "4a", 0.0453, 0.4887, 0.5969], ["H", "4a", 0.0691, 0.3575, 0.537], ["H", "4a", 0.0769, 0.0151, 0.1976], ["H", "4a", 0.1564, 0.1571, 0.5667], ["H", "4a", 0.1604, 0.0612, 0.0574], ["H", "4a", 0.1735, 0.2599, 0.8886], ["H", "4a", 0.2063, 0.3903, 0.8382], ["H", "4a", 0.223, 0.2441, 0.4945], ["H", "4a", 0.2919, 0.2366, 0.0958], ["H", "4a", 0.348, 0.263, 0.7031], ["H", "4a", 0.3467, 0.1343, 0.0263], ["H", "4a", 0.3634, 0.1386, 0.3385], ["H", "4a", 0.456, 0.0081, 0.3986], ["H", "4a", 0.473, 0.4516, 0.2538], ["H", "4a", 0.5032, 0.3863, 0.7747], ["S", "4a", 0.2637, 0.3704, 0.2967], ["O", "4a", 0.0508, 0.0182, 0.2736], ["O", "4a", 0.0967, 0.0017, 0.5727], ["O", "4a", 0.1088, 0.394, 0.2139], ["O", "4a", 0.1313, 0.3235, 0.8167], ["O", "4a", 0.1955, 0.2441, 0.5663], ["O", "4a", 0.2587, 0.1721, 0.0256], ["O", "4a", 0.2797, 0.2497, 0.3725], ["O", "4a", 0.3259, 0.4819, 0.3848], ["O", "4a", 0.3419, 0.3536, 0.2155], ["O", "4a", 0.4217, 0.0699, 0.321], ["O", "4a", 0.446, 0.2703, 0.7763], ["O", "4a", 0.4993, 0.071, 0.0229]], "relaxed_in": "r²SCAN+rVV10", "before_relaxation": {"source": "a calculated one from the Materials Project", "space_group": "Cc", "cell": {"a": 10.387, "b": 10.382, "c": 11.577, "beta": 116.54}, "sites": [["H", "4a", 0, 0.0037, 0], ["H", "4a", 0.0035, 0.2969, 0.2558], ["H", "4a", 0.0276, 0.3749, 0.8385], ["H", "4a", 0.0431, 0.4843, 0.6098], ["H", "4a", 0.0676, 0.3544, 0.5489], ["H", "4a", 0.0722, 0.0144, 0.1987], ["H", "4a", 0.1557, 0.1546, 0.571], ["H", "4a", 0.1601, 0.0588, 0.0603], ["H", "4a", 0.1785, 0.2602, 0.9098], ["H", "4a", 0.2077, 0.3914, 0.8534], ["H", "4a", 0.2187, 0.2476, 0.4995], ["H", "4a", 0.2911, 0.2346, 0.1092], ["H", "4a", 0.3439, 0.2602, 0.6988], ["H", "4a", 0.3489, 0.1359, 0.0383], ["H", "4a", 0.3661, 0.1427, 0.3546], ["H", "4a", 0.454, 0.0112, 0.4112], ["H", "4a", 0.4687, 0.4547, 0.2545], ["H", "4a", 0.4935, 0.3749, 0.7707], ["S", "4a", 0.2619, 0.3749, 0.3047], ["O", "4a", 0.0437, 0.0215, 0.271], ["O", "4a", 0.0966, 0.0053, 0.5733], ["O", "4a", 0.1066, 0.3975, 0.2238], ["O", "4a", 0.1336, 0.324, 0.8374], ["O", "4a", 0.1933, 0.2429, 0.572], ["O", "4a", 0.2599, 0.1727, 0.0371], ["O", "4a", 0.28, 0.2593, 0.3852], ["O", "4a", 0.325, 0.4893, 0.3866], ["O", "4a", 0.336, 0.3533, 0.223], ["O", "4a", 0.4247, 0.0756, 0.3385], ["O", "4a", 0.4437, 0.269, 0.7715], ["O", "4a", 0.4973, 0.0754, 0.0362]]}}, "notes_on_the_results": {"notes": ["The strongest bonds, judged by their lengths, form separate H₅O₂, SO₄ and H₂O groups, and the shortest contact between those is H–O at 1.53 Å. Between atoms other than H it is O–O at 2.55 Å.", "The formation energy is relative to H₂ molecules, orthorhombic S₈ and O₂ molecules.", "The relaxed crystal is itself among the listed phases, one from the Materials Project, and the Materials Project or the COD lists a sample in its space group.", "No moments survive from a start with parallel spins.", "The band gap is indirect, from the zone-boundary point k = (0.5, 0.5, −0.5) to Γ. The least direct gap lies at Γ. Here k is in the reciprocal axes of the conventional cell."]}, "run_times": {"relaxation_and_ground_state": ["The learned potential PET-MAD, first guess at the structure, which DFT may not use (62 atoms): 30 s on 4 vCPUs (AMD EPYC).", "r²SCAN+rVV10 single point (62 atoms, 18 k-points, spin-polarised): 19 s on 16 vCPUs (AMD EPYC).", "r²SCAN+rVV10 relaxation, 2 runs (62 atoms): 27 s (72 k-points, 2 steps) and 37 s (18 k-points, 11 steps) on 16 vCPUs (AMD EPYC).", "r²SCAN+rVV10 single point with band energies, 2 runs (62 atoms, 24 k-points): 20 s (bands at 27 k-points) and 28 s (bands at 52 k-points) on 16 vCPUs (AMD EPYC).", "Together these used 37 vCPU-minutes."]}}